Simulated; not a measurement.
{"formula": "Ag2AsOF5", "space_group": "Imm2", "property": "effective masses", "method": {"name": "r²SCAN without spin–orbit coupling or phonons, as the bare bands' conductivity masses, averaged over each edge's carriers at 300 K", "program": "The DFT code and BoltzTraP2 26.3.1"}, "notes": ["A carrier's mass is the harmonic mean over directions.", "The distance to the next band is the least at one k-point, among the states within 0.1 eV of the edge.", "Coordinates of k are in the reciprocal axes of the conventional cell.", "The remaining notes are on the crystal's structure and ground state.", "r²SCAN puts Cu's and Ag's filled d levels too high, so such a compound's gap is typically 1 to 2 eV too narrow, and can close."], "caution": "Some of these results are doubtful; see the notes after them.", "structure": {"cell": {"a": 6.196, "b": 7.875, "c": 6.275}, "sites": [["Ag", "4d", 0, 0.2426, 0], ["As", "2a", 0, 0, 0.4384], ["O", "2a", 0, 0, 0.1694], ["F", "2a", 0, 0, 0.7221], ["F", "4c", 0.2908, 0, 0.4627], ["F", "4d", 0, 0.224, 0.4628]], "relaxed_in": "r²SCAN", "starting_structure": "a calculated one, made by putting other elements into a structure from the Materials Project or the Crystallography Open Database and relaxing it with the learned potential PET-OMat"}, "values": {"electron_mass_mₑ": 0.55, "electron_masses_by_direction_mₑ": {"along c": 0.53, "along b": 0.54, "along a": 0.57}, "electron_density_of_states_mass_mₑ": 0.54, "effective_density_of_conduction_states_at_300_K_per_cm3": 1e+19, "conduction_bottom_at": "Γ", "distance_to_the_next_conduction_band_eV": 3.38, "hole_mass_mₑ": 20, "hole_masses_by_direction_mₑ": {"along c": 12, "along b": 23, "along a": 42}, "hole_density_of_states_mass_mₑ": 24, "effective_density_of_valence_states_at_300_K_per_cm3": 3e+21, "valence_top_at": "Γ", "distance_to_the_next_valence_band_eV": 0.15}, "ground_state": {"method": "r²SCAN", "program": "dft", "energy_above_hull_meV_per_atom": 66, "magnetic_order": "none"}, "notes_on_the_results": {"notes": ["With spin–orbit coupling the valence top is at a point near k = (0.25, 0.33, 0), so the holes' masses may differ from these.", "The gap of these bands, 1.92 eV, is well under HSE06's with spin–orbit coupling, 3.21, so their edges may be other states than the real ones, or have other shapes."], "on_the_method": {"known_error": "We have no test on bands as narrow as its holes', whose masses depend strongly on the functional, and whose real carriers often hop as small polarons."}}, "run_times": {"this_property": ["r²SCAN single point with band energies, 3 runs (9 atoms, 4×4×4 k-mesh): from 8 s (bands at 1 k-point) to 16 s (bands at 91 k-points) on 4 vCPUs (AMD EPYC), summing to 36 s.", "r²SCAN single point with band energies, 3 runs (9 atoms, 4×4×4 k-mesh): from 9 s to 15 s (both of those: bands at 320 k-points) on 16 vCPUs (AMD EPYC), summing to 36 s.", "BoltzTraP2, band interpolation and Boltzmann transport (9 atoms, 3 bands, 345 irreducible k-points): 8 s on 4 vCPUs (AMD EPYC).", "Together these used 13 vCPU-minutes."]}}